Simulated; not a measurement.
{"formula": "BaMgTe2O7", "space_group": "Ama2", "property": "point defect", "of": {"defect": "Te vacancy", "site_is_one_of": [["Te", "4b", 0.25, 0.4221, 0.7383], ["Te", "4b", 0.25, 0.4263, 0.2553]]}, "method": {"name": "HSE06 supercell at one k-point, with the atoms held where r²SCAN left them after a search in PBEsol, and corrected for its size", "program": "VASP 6.6.1, with our DFT code for the band gap and the permittivities, and pydefect 0.10.1 for the correction", "known_error": "Seven anion vacancies' levels were 0.5 eV from measured ones on average."}, "notes": ["Charges from +4 to −2 were calculated, in a supercell of 88 atoms whose images lie 10.1 Å apart. There, at one mean-value k-point, away from Γ, VASP relaxed 26 defect structures with PBEsol, and then, with r²SCAN, the best at each charge that the defect held. A relaxation stops, often at its first step in the second functional, once it is predicted to gain under 4 meV more in the first or 8 meV in the second, and that gain is counted. One that runs out of steps may have up to 50 meV left. The size correction (after Kumagai and Oba) uses a static permittivity of 9.1 to 18.9 by axis.", "VASP then ran HSE06 on six of the defect's structures and on the perfect cell, with the atoms held. Those are the states that were stable in r²SCAN or might become so, and the hybrid hasn't tested any other charge. The valence-band top is the perfect cell's highest level, moved by r²SCAN's step from its k-point to the true top, and the gap of 3.8 eV is HSE06's by our DFT code. These values leave out spin–orbit coupling, which hardly changes the ground state's gap.", "Only the nearest neighbours are listed, so longer bonds may be left out.", "The remaining notes are on the crystal's structure and ground state.", "The gap in r²SCAN is typically 20 to 30% too narrow, by our tests."], "caution": "Some of these results are doubtful; see the notes after them.", "values": {"host_band_gap_eV": 3.81, "stable_charges": null, "transition_levels": [{"charges": "+3/+1", "above_valence_band_eV": 0.53, "below_conduction_band_eV": 3.28}, {"charges": "+1/0", "above_valence_band_eV": 1.62, "below_conduction_band_eV": 2.19}, {"charges": "0/-2", "above_valence_band_eV": null, "below_conduction_band_eV": null}]}, "structure": {"cell": {"a": 5.579, "b": 15.279, "c": 7.324}, "sites": [["Ba", "4b", 0.25, 0.2088, 0], ["Mg", "4b", 0.25, 0.1175, 0.4856], ["Te", "4b", 0.25, 0.4221, 0.7383], ["Te", "4b", 0.25, 0.4263, 0.2553], ["O", "4a", 0, 0, 0.125], ["O", "4b", 0.25, 0.364, 0.4975], ["O", "4b", 0.25, 0.4857, 0.9641], ["O", "8c", 0.0057, 0.1439, 0.6879], ["O", "8c", 0.0061, 0.3444, 0.8089]], "relaxed_in": "r²SCAN", "starting_structure": "a measured one from the Crystallography Open Database"}, "ground_state": {"method": "r²SCAN", "program": "our DFT code", "energy_above_hull_meV_per_atom": 0, "magnetic_order": "none"}, "notes_on_the_results": {"notes": ["The study in r²SCAN has these doubts. At a charge of −2, but for the move of the conduction-band bottom to HSE06's, electrons are bound hardly more deeply than in the perfect crystal, if at all, and may lie on the host. So that charge isn't counted. A separate search, for the crystal's doping limits, found this defect lower, with a formation energy at the valence-band top of 10.74 eV at a charge of −2, 14.15 eV at −3, 18.33 eV at −4, 21.19 eV at −5 and 25.60 eV at −6, though perhaps on another site. So a stable charge or a level may be missing or wrong here. Whether a charge more negative than 0 is stable isn't known, since that turns on an energy that this method can't give. The hybrid ran only on its structures, so a level beside a charge of −2 isn't settled here either.", "As the Fermi level rises through the gap, the defect's charge seems to go from +3 to +1, then 0, then −2. (+3/+1) lies 0.53 eV above the valence-band top and 3.28 eV below the conduction-band bottom. It takes more than one electron at once, but there the charge +2 lies 0.08 eV higher, so near that a negative U isn't shown. (+1/0) lies 1.62 eV above the valence-band top and 2.19 eV below the conduction-band bottom. (0/−2) isn't settled, and came out 3.02 eV above the valence-band top and 0.79 eV below the conduction-band bottom. It takes more than one electron at once (negative U), and there the charge −1 lies 0.19 eV higher.", "Counting from the valence-band top, the study from r²SCAN's energies, in the same gap, has (+3/+2) at 0.50 eV; (+2/+1) at 0.59 eV; (+1/0) at 1.67 eV; (0/−2) at 3.14 eV. Not all of that study's levels are settled.", "At a charge of 0, one O atom nearby moves 1.9 Å, into the empty site, and then has 2 O at 1.41 to 1.51 Å. At a charge of +1, with one unpaired electron and 91% of the atoms' spin on two O, one O atom nearby moves 2.0 Å, into the empty site, and then has 2 O at 1.33 to 1.47 Å. At a charge of −2, one O atom nearby moves 1.7 Å, and then has 2 O at 1.47 Å, while one other O atom moves 0.9 Å. At a charge of +3, with one unpaired electron and 86% of the atoms' spin on three O, one O atom nearby moves 1.8 Å, into the empty site, and then has 1 O at 1.33 Å, while one other O atom moves 1.0 Å, and 4 atoms have between them formed 2 O–O bonds of 1.24 to 1.33 Å.", "At a charge of +1, HSE06 leaves a force of 2.0 eV/Å, net of any in the perfect cell, on an atom, so that state might gain up to some tenths of an eV by relaxing.", "It didn't settle on every site, so a lower one may have been missed.", "In the study in r²SCAN, the last hole at a charge of +3 is bound hardly more deeply, if at all, than one that traps itself in the perfect crystal, which gains 0.63 eV with its self-interaction avoided. So it may belong or pass to the host, and that charge may not be stable. HSE06 often makes so wide a gap too narrow, by a few tenths of an eV or, in the widest, by over 2 eV, so levels may lie further from one edge or both than is given, and one just inside the true gap may be missed."]}, "run_times": {"this_property": ["Our DFT code, r²SCAN single point (22 atoms, 36 k-points): 17 s on 4 vCPUs (AMD EPYC).", "Our DFT code, HSE06 single point with band energies (22 atoms, 36 k-points, bands at 1 k-point): 2.0 min on 16 vCPUs (AMD EPYC).", "Our DFT code, r²SCAN single point with band energies (22 atoms, 64 k-points, bands at 4 k-points): 23 s on 4 vCPUs (AMD EPYC).", "Our DFT code, r²SCAN DFPT Γ-point phonons, permittivity and Born charges with their ground state (22 atoms, 48 k-points, further k-points of its own for the field's response): 2.4 min on 16 vCPUs (AMD EPYC).", "pydefect, finite-size charge corrections, 34 runs: 2 to 4 s each on 4 vCPUs (AMD EPYC), summing to 88 s.", "Its runs, timed or not, include those on the perfect crystal, and the semilocal search for the defect's structures."]}}